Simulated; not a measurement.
{"formula": "Ag3AlS3", "space_group": "P2_1/c", "property": "relaxed structure and formation energy", "method": {"name": "r²SCAN", "program": "dft", "known_error": "On compounds other than oxides and halides in our tests, it missed measured formation enthalpies by 0.06 eV per atom and volumes by 1.6% on average. Its competing phases and elements may have used any of our builds. Put on one zero, their energies agreed within 0.13 meV per atom in nine of ten, but about one magnetic run in fifty ended in another state."}, "notes": ["A learned potential took the relaxation's first steps, and DFT finished it. No distortion of lower symmetry was looked for, except any that an order of spins or orbitals brings, so the crystal may be unstable against one.", "The hull is built from a list of measured and predicted phases of these elements, in the same method. Most of those were relaxed by a learned potential and then loosely by DFT, which in a few left the potential's cell as it was.", "In our tests the cohesive energies of 22 transition metals missed by 0.4 eV per atom on average, and a compound carries its elements' errors in proportion.", "A label such as Ag1 counts that element's sites, in the structure's order.", "The formation energy is relative to fcc Ag, fcc Al and orthorhombic S₈.", "Our list of phases has no other structure of this formula, so none was compared.", "r²SCAN puts Cu's and Ag's filled d levels too high, so such a compound's gap is typically 0.6 to 1.1 eV too narrow, and can close."], "values": {"formation_energy_eV_per_atom": -0.534, "energy_above_hull_meV_per_atom": 41, "cohesive_energy_eV_per_atom": 3.54, "band_gap_eV": 0.87, "gap_is_direct": false, "least_direct_gap_eV": 1.21, "density_g_per_cm3": 5.19, "volume_Å3_per_atom": 20.43, "magnetic_order": "none", "dimensions_of_bonding": 3, "is_polar": false, "nearest_neighbours_Å": {"Al–S": 2.21, "Ag–S": 2.5}, "neighbours": {"Ag1": "4 S (3 at 2.50 to 2.62 and 1 at 3.34 Å), 3 Ag (1 at 2.85, 1 at 2.90 and 1 at 3.06 Å) and 1 Al at 3.32 Å [1 more S at 3.74 Å]", "Ag2": "4 S at 2.50 to 2.69 Å and 2 Ag at 2.90 and 2.99 Å [AgS₄, with angles of 91 to 154°]", "Ag3": "4 S at 2.57 to 2.89 Å and 3 Ag (1 at 2.85, 1 at 2.99 and 1 at 3.06 Å) [AgS₄, with angles of 78 to 139°]", "Al": "4 S at 2.21 to 2.30 Å [AlS₄ tetrahedron, angles 97 to 117°]", "S1": "2 Al at 2.28 and 2.30 Å (83° apart) and 3 Ag (1 at 2.57, 1 at 2.66 and 1 at 3.34 Å)", "S2": "1 Al at 2.26 Å and 5 Ag at 2.59 to 2.84 Å", "S3": "1 Al at 2.21 Å and 4 Ag (2 at 2.50, 1 at 2.69 and 1 at 2.89 Å)"}, "shortest_distances_of_other_pairs_Å": {"Al–Al": 3.03}, "lowest_mixture_of_other_formulas": [{"formula": "AgAlS2", "space_group": "I-42d", "share_of_atoms": 0.571, "formation_energy_eV_per_atom": -0.913, "structure_is_from": "the Materials Project"}, {"formula": "Ag2S", "space_group": "Cmcm", "share_of_atoms": 0.429, "formation_energy_eV_per_atom": -0.125, "structure_is_from": "the Materials Project"}], "energy_above_that_mixture_meV_per_atom": 41}, "structure": {"cell": {"a": 6.446, "b": 6.67, "c": 13.316, "beta": 92.47}, "sites": [["Ag", "4e", 0.0394, 0.1137, 0.1925], ["Ag", "4e", 0.3172, 0.0553, 0.917], ["Ag", "4e", 0.3456, 0.678, 0.7972], ["Al", "4e", 0.145, 0.5952, 0.0791], ["S", "4e", 0.2104, 0.0606, 0.4316], ["S", "4e", 0.2642, 0.068, 0.7191], ["S", "4e", 0.2673, 0.5948, 0.5863]], "relaxed_in": "r²SCAN", "before_relaxation": {"source": "a calculated one from the Alexandria database", "space_group": "P2_1/c", "cell": {"a": 6.525, "b": 6.726, "c": 13.33, "beta": 91.93}, "sites": [["Ag", "4e", 0.0374, 0.1119, 0.1921], ["Ag", "4e", 0.3173, 0.0587, 0.9191], ["Ag", "4e", 0.3468, 0.6752, 0.7965], ["Al", "4e", 0.1433, 0.5934, 0.0802], ["S", "4e", 0.2094, 0.0612, 0.4314], ["S", "4e", 0.2624, 0.073, 0.7192], ["S", "4e", 0.2697, 0.5986, 0.588]]}}, "notes_on_the_results": {"notes": ["Through their 4 S, Ag1 and Ag3 each share edges with 2 Ag and 1 Al, and corners with 9 Ag (Ag–S–Ag 63 to 159°) and 3 Al. Through its 4 S, Ag2 shares edges with 3 Ag, and corners with 6 Ag (Ag–S–Ag 66 to 159°) and 5 Al. Through its 4 S, Al shares edges with 2 Ag and 1 Al, and corners with 11 Ag.", "No moments survive from a start with parallel spins.", "The band gap is indirect, from the zone-boundary point k = (0.5, 0, 0) to Γ. The least direct gap lies at Γ. Here k is in the reciprocal axes of the conventional cell."]}, "run_times": {"relaxation_and_ground_state": ["The learned potential PET-MAD, first guess at the structure, which DFT may not use (28 atoms): 12 s on 4 vCPUs (AMD EPYC).", "r²SCAN single point, 2 runs (28 atoms): 13 s (18 k-points, spin-polarised) and 15 s (64 k-points) on 16 vCPUs (AMD EPYC).", "r²SCAN relaxation (28 atoms, 18 k-points, 7 steps): 19 s on 16 vCPUs (AMD EPYC).", "r²SCAN single point with band energies, 2 runs (28 atoms, 40 k-points): 16 s (bands at 10 k-points) and 30 s (bands at 66 k-points) on 16 vCPUs (AMD EPYC).", "Together these used 26 vCPU-minutes."]}}